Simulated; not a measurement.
{"formula": "Ba2CaWO6", "space_group": "I4/m", "property": "band gap", "method": {"name": "HSE06, without phonons or spin–orbit coupling, but for the values that name the coupling", "program": "dft", "known_error": "In our tests on 35 oxides of early transition metals to which it gave over 4 eV, HSE06's gap was always wider than the measured one, mostly an edge of absorption, by 1.0 eV on average."}, "notes": ["The change that spin–orbit coupling makes to the gap is from HSE06 made self-consistent with it.", "Coordinates of k are in the reciprocal axes of the conventional cell."], "structure": {"cell": {"a": 5.928, "c": 8.441}, "sites": [["Ba", "4d", 0, 0.5, 0.25], ["Ca", "2a", 0, 0, 0], ["W", "2b", 0, 0, 0.5], ["O", "4e", 0, 0, 0.2717], ["O", "8h", 0.2443, 0.2998, 0]], "relaxed_in": "r²SCAN", "starting_structure": "a measured one from the Crystallography Open Database"}, "values": {"band_gap_eV": 4.35, "gap_type": "indirect, but nearly direct", "valence_top_at": "zone-boundary point k = (0, 0, 1)", "conduction_bottom_at": "zone-boundary point k = (0.5, 0.5, 0)", "least_direct_gap_eV": 4.36, "least_direct_gap_at": "zone-boundary point k = (0.5, 0.5, 0)", "band_gap_with_spin_orbit_eV": 4.33, "least_direct_gap_with_spin_orbit_eV": 4.35}, "measured": ["The measured optical gap is 3.6 eV, at room temperature, from the onset of optical absorption, taken here to be of the form with space group I4/m (quoted by Berger and Neaton, Physical Review B, 2012).", "A measured optical gap includes the effect of vibrations, which usually narrow it, by as much as 1 eV in the widest gaps. The exciton's binding lowers it too, and only some calculations include that. It can lie above a calculated one where the gap is indirect or forbidden, or where it is read from a Tauc plot, which depends on the kind of transition that is assumed.", "Measured: band gap 3.6 eV (powder, diffuse reflectance)."], "ground_state": {"method": "r²SCAN", "program": "dft", "energy_above_hull_meV_per_atom": 0, "band_gap_eV": 3.34, "band_gap_with_spin_orbit_eV": 3.32, "magnetic_order": "none"}, "run_times": {"this_property": ["HSE06 single point with band energies, 2 runs (10 atoms): 9 s (3×3×3 k-mesh, bands at 2 k-points) and 33 s (4×4×4 k-mesh, bands at 1 k-point) on 16 vCPUs.", "HSE06+SOC single point with band energies (10 atoms, 3×3×3 k-mesh, bands at 2 k-points): 62 s on 16 vCPUs (AMD EPYC).", "Together these used 28 vCPU-minutes."]}}